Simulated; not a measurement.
{"formula": "SrCuSb", "space_group": "P6_3/mmc", "property": "point defect", "of": {"defect": "Nd on Sr's site"}, "method": {"name": "r²SCAN+rVV10 supercell at one k-point, searched from several starting structures in PBEsol, corrected for its size, and set against HSE06's band edges, with the 4f electrons of Nd held in the core, as many as Nd³⁺ has", "program": "VASP 6.6.1, with our DFT code for the band edges and the permittivity, and pydefect 0.10.1 for the correction", "known_error": "This sort of defect wasn't checked systematically, but donors' levels deeper than 0.1 eV were 0.4 eV from measured ones on average, and anion vacancies' 0.6 eV; any level at which the 4f shell of Nd gains or loses an electron is missing, and so is any charge that needs one; formation energies were 0.5 eV off for Schottky and Frenkel pairs, nearly all in halides, and a like calculation of neutral oxygen vacancies was 0.8 eV off; those tests had no host whose gap r²SCAN closes."}, "notes": ["Only the nearest neighbours are listed, so longer bonds may be left out."], "caution": "Some of these results are doubtful; see the notes after them.", "values": {"host_band_gap_eV": 0.4, "stable_charges": [1, 0], "transition_levels": [{"charges": "+1/0", "above_valence_band_eV": 0.24, "below_conduction_band_eV": 0.16}], "formation_energy_with_fermi_level_at_valence_band_top_eV": {"+1": 0.7, "0": 0.94}, "formation_energy_with_fermi_level_in_mid_gap_eV": 0.9, "growth_for_these_energies": {"favours_the_defect": "most", "chemical_potentials_from_elements_at_0_K_eV": {"Nd": -1.81, "Sr": -1.41}, "in_equilibrium_with": ["elemental Cu", "solid NdSb from the Materials Project"]}, "unpaired_electrons_outside_4f_shells": {"+1": 0, "0": 1}}, "structure": {"cell": {"a": 4.494, "c": 8.806}, "sites": [["Sr", "2a", 0, 0, 0], ["Cu", "2c", "1/3", "2/3", 0.25], ["Sb", "2d", "1/3", "2/3", 0.75]], "relaxed_in": "r²SCAN+rVV10", "starting_structure": "a calculated one from the Materials Project"}, "ground_state": {"method": "r²SCAN+rVV10", "program": "our DFT code", "energy_above_hull_meV_per_atom": 0, "magnetic_order": "none"}, "notes_on_the_results": {"notes": ["Charges from +1 to −3 were calculated, in a supercell of 48 atoms whose images lie 11.8 Å apart. There, at one mean-value k-point, away from Γ, VASP relaxed 19 defect structures with PBEsol, and then, with r²SCAN+rVV10, the best at each charge that the defect held. A relaxation stops, often at its first step in the second functional, once it is predicted to gain under 4 meV more in the first or 8 meV in the second, and that gain is counted. One that runs out of steps may have up to 50 meV left. The size correction (after Kumagai and Oba) uses a static permittivity of 16.2 to 18.4 by axis. That permittivity may not be converged.", "Aligned by the mean electrostatic potential, HSE06's valence-band top lies 0.24 eV below r²SCAN+rVV10's, and its conduction-band bottom 0.13 eV above r²SCAN+rVV10's, whose gap is 0.03 eV with the supercell's settings. Since its bands meet or nearly do, r²SCAN+rVV10's edges needn't be the same states as HSE06's, so whatever rests on them is rough. Spin–orbit coupling is left out, and may narrow that gap by up to a few tenths of an eV. Unless it is said below, a deep level stays put while those edges move, so its depth changes by that edge's shift.", "At a charge of 0 the electron has a wide orbital made of the band's own states, so that electron's energy is counted from the conduction-band bottom, and moves with it from r²SCAN to HSE06.", "At a charge of +1, it has 6 Sb at 3.33 Å, 6 Cu at 3.34 Å and 8 Sr at 4.37 to 4.53 Å, where Sr had 6 Cu at 3.40 Å, 6 Sb at 3.40 Å and 8 Sr at 4.40 to 4.49 Å. At a charge of 0, with one unpaired electron and 41% of the atoms' spin on one Nd, it has 6 Cu at 3.31 to 3.36 Å, 6 Sb at 3.37 Å and 8 Sr at 4.40 to 4.51 Å, where Sr had 6 Cu at 3.40 Å, 6 Sb at 3.40 Å and 8 Sr at 4.40 to 4.49 Å.", "The following capture's numbers are only for information, and aren't settled, since a carrier has a wide orbital, which so small a cell confines. At a charge of 0 the defect can capture a hole from the valence-band top, which frees 0.24 eV. The atoms then move, by 2.1 amu^½ Å in mass-weighted distance, and give 0.09 eV to phonons, so the emission peaks at 0.15 eV. Of that relaxation, 0.05 eV is the correction for the cell's size, mostly for the ions' polarisation beyond it. The motion and its forces are only those within the cell. They relax too little within the cell for the phonons' energy to be told from noise, but by a classical estimate the band is 0.16 eV wide at half its height at 300 K. As it came, that energy is 12 meV, for a Huang–Rhys factor of 7.8, which is only for information. The two states' parabolas cross 0.06 eV up, which is the classical barrier to capture without light. Any error in HSE06's gap passes into these energies.", "The 4f electrons of Nd are held in the core, so any band edge, level or trapping that they would bring is left out. At a charge of −1 the extra electrons spread widely from each of the search's usual starting structures that settled in PBEsol, whose conduction band lies too low. So four distorted starting structures were relaxed again at a k-point where that band lies 0.11 eV higher. None gave a settled structure with those electrons localised in the gap. A DX centre isn't ruled out.", "With the Fermi level at the valence-band top, the formation energy is 1.35 eV at a charge of −1, 2.06 eV at −2 and 2.97 eV at −3. By these runs those charges are never stable, and in a larger cell the defect may not keep them.", "The remaining notes are on the crystal's structure and ground state.", "In r²SCAN+rVV10, a gap as narrow as this crystal's is often half the real one, or less.", "Spin–orbit coupling takes the ground state's density of states at the Fermi level from 0.00 to 0.09 per eV per atom."]}, "run_times": {"this_property": ["Our DFT code, r²SCAN single point, 2 runs (6 atoms): 6 s (75 k-points) and 8 s (405 k-points) on 4 vCPUs (AMD EPYC).", "Our DFT code, r²SCAN single point with band energies, 4 runs (6 atoms, 196 k-points): from 8 s (bands at 12 k-points) to 12 s (bands at 77 k-points) on 4 vCPUs (AMD EPYC), summing to 36 s.", "Our DFT code, HSE06 single point with band energies, 2 runs (6 atoms, 108 k-points): 23 s (bands at 1 k-point) and 45 s (bands at 3 k-points) on 16 vCPUs (AMD EPYC).", "Our DFT code, r²SCAN DFPT Γ-point phonons, permittivity and Born charges with their ground state (6 atoms, 405 k-points, 1,372-point k-mesh for the density and further k-points of its own for the field's response): 2.2 min on 16 vCPUs (AMD EPYC).", "pydefect, finite-size charge corrections, 24 runs: 2 to 3 s each on 4 vCPUs, summing to 52 s.", "Its runs, timed or not, include those on the perfect crystal, and any on an element, but not those behind its hull of competing phases."]}}